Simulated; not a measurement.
{"formula": "LaAlGe", "space_group": "P6_3/mmc", "property": "optical response and colour of a metal", "method": {"name": "r²SCAN", "program": "dft", "known_error": "In our tests on 21 metals, its reflectance near 633 nm missed the measured one by 4 percentage points in the median, but by 19 to 28 in copper, TiN and AuAl₂, and in an earlier test by 38 in VN."}, "notes": ["The spectrum is that of independent particles, without local fields or spin–orbit coupling. The free electrons' damping isn't calculated, but taken as 0.1 eV. The transitions between bands are smeared by 0.1 eV, and their lifetimes, which would smooth peaks and dips, are left out.", "A reflectance is a flat surface's at normal incidence, and the colour is that of its mirror reflection in daylight. They and ε are means over polarisations. The film is free-standing and has that mean ε, and the sunlight is AM1.5G. The sphere is far smaller than the wavelength, and a value for a range is a mean over photon energy. The dip is the lowest clear local minimum from 390 to 750 nm, and its place is only rough.", "r²SCAN misplaces the f levels of La, so the transitions from or to them are unreliable.", "The lowest plasmon is taken as the first energy at which ε₁ rises through zero with an ε₂ under 2, or under 5 if that zero is sharp. The strongest peak of energy loss can lie far higher. Over 8 eV ε₁ often grazes zero, so the plasmon can be many eV wide, and another zero could have counted. Its energy hasn't been tested against measurement."], "values": {"unscreened_plasma_energy_of_free_electrons_eV": 2.56, "least_unscreened_plasma_energy_over_polarisations_eV": 2.22, "polarisation_of_plasmon_and_onset": "across c", "lowest_plasmon_eV": 14.01, "interband_onset_eV": null, "reflectance_percent": {"450 nm": 41, "550 nm": 42, "633 nm": 51, "650 nm": 53}, "permittivity_at_633_nm": {"ε1": -2.2, "ε2": 12}, "dip_in_reflectance": {"wavelength_nm": 510, "reflectance_percent": 39}, "interband_ε2": {"0.5 eV": 65, "0.75 eV": 40, "1 eV": 30, "1.25 eV": 28, "1.5 eV": 30, "2 eV": 12, "3 eV": 14, "5 eV": 8.4}, "plasmonic_quality_−ε1/ε2_at_633_nm": 0.17, "colour_CIELAB": {"L*": 72, "a*": 7, "b*": 3, "C*": 7}, "sunlight_absorbed_by_an_opaque_piece_percent": 46, "daylight_through_a_10_nm_film_percent": 36, "width_of_hyperbolic_range_eV": 0.0, "absorption_of_a_small_sphere_in_water_um2_per_um3": {"400 to 700 nm": 17, "700 to 1350 nm": 5.3}, "mean_interband_ε2_from_800_to_2500_nm": 36}, "structure": {"cell": {"a": 4.285, "c": 17.881}, "sites": [["La", "2a", 0, 0, 0], ["La", "2b", 0, 0, 0.25], ["Al", "4f", "1/3", "2/3", 0.1291], ["Ge", "4f", "1/3", "2/3", 0.6212]], "relaxed_in": "r²SCAN", "starting_structure": "a calculated one from the Alexandria database"}, "ground_state": {"method": "r²SCAN", "program": "dft", "energy_above_hull_meV_per_atom": 21, "magnetic_order": "none"}, "notes_on_the_results": {"notes": ["The free electrons' plasma energy is 2.56 eV (2.7 across c and 2.2 along c). The plasmon is given for light polarised across c, where the crystal conducts best. That polarisation's ε₁ first rises through zero at 1.24 eV, but with an ε₂ of 27 that is too damped to count as a plasmon. The lowest zero that is sharp, or has little loss, is the plasmon at 14.01 eV.", "Up to 8 eV, the mean ε₂ of the transitions between bands has a local peak of 16 at 3.3 eV. For light polarised across c, the ε₂ of the transitions between bands is already over 1 at 0.3 eV, the lowest energy that is looked at, so no onset is given. A clear window, in which it stays under 1 just above the plasmon, is looked for only where the plasmon lies under 5 eV.", "At 633 nm, by axis, ε is 0.21 + 13i across c and −7.0 + 12i along c. Depending on the polarisation, it reflects 46% across c and 60% along c, a contrast of 14 points.", "Between 0.5 and 5 eV, a small sphere of it in water absorbs with its most prominent peak at 2.20 eV, where its cross-section for each volume is 20 μm² per μm³ and ε is −2.1 + 7.3i for the polarisation that absorbs most. By 5 eV that cross-section has risen further, to 64. The sphere's plasmon needs ε₁ near −3.5 and a small ε₂.", "From 0.42 eV to 1.24 eV, ε₁ is negative for one polarisation and positive for another, and that is the widest of several such stretches. But to count as hyperbolic it has to be larger in size than ε₂ in both, and no such range is 0.05 eV wide. Within that stretch it comes nearest at 0.81 eV, where ε is −13 + 40i across c and 11 + 33i along c.", "The remaining notes are on the crystal's structure and ground state.", "The crystal lies 21 meV per atom above another structure of this formula, a measured one (COD 4343609) in space group I4_1md."]}, "run_times": {"this_property": ["r²SCAN single point with independent-particle optics (12 atoms, 300 k-points, 186 bands, k·p interpolation between the k-points): 2.6 min on 4 vCPUs (Intel Xeon)."]}}